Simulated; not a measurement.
{"material": "amorphous Si₀.₉Zn₀.₁O₁.₉ on monolayer MoS₂", "family": "amorphous insulators on monolayer channels", "design": {"channel": "MoS2", "host": "Si", "guest": "Zn", "share": 0.1, "nitrogen": 0}, "what": "one periodic stack of amorphous Si₀.₉Zn₀.₁O₁.₉ and monolayer MoS₂, with two interfaces", "formula": "Mo12Zn4H8O88S24Si40", "method": "A stack is periodic, with one perfect trigonal prismatic sheet of 12 formula units between the two faces of a film of the insulator. The film was melted and quenched alone by the learned potential PET-MAD, with every mass set to 25 u, and four hydrogens on each face, which extra anions balance (two H₂O in an oxide). Restraints kept it within 21 Å, the anions apart, and each hydrogen on an anion near its face. That potential, with D3's dispersion, laid the sheet on the film and set the stack's height. Then r²SCAN+rVV10 relaxed its atoms for up to about eight steps at Γ, and r²SCAN at one other k-point lined up the sheet and the film's middle by the potentials at their atoms. The insulator's edges are medians over 6 cells of the glass alone, which PET-MAD quenched and r²SCAN relaxed. They are from PBE0 with 1/ε∞ of exact exchange, in one snapshot of PET-MAD's zero-point and 300 K vibrations. The sheet is cut from the 2H crystal, as r²SCAN+rVV10 relaxes that. Its edges are the free sheet's in HSE06, each moved as spin–orbit coupling moves r²SCAN's. The code is our DFT code, but for the crystal, the spin–orbit shifts and the glass's ε∞, which are VASP's.", "check_against_measurements": {"summary": "This method failed its check, against 20 barriers for holes by photoemission on MoS₂ and WS₂ of one or more layers. A change of insulator was 1.31 eV off (root mean square), where 0.5 was allowed and predicting no change gives 1.28. The values were 1.0 eV off, and the worst, one each of TiO₂ and ZnO, 2.5 eV. Three changes of channel on silica were 0.95 eV off, against 0.57. Six conduction edges by internal photoemission were from 0.4 eV too low to 1.4 eV too high. These figures are from before hydrogen was tethered to the anions in the melt. The channel's gap, which the barrier for electrons subtracts, is unchecked, as are the density, the permittivity and the bonds.", "properties": {}}, "caveats": ["The barriers rest on the dipoles of the film's faces, which the potential and the assumed amount of hydrogen set, and the standard errors leave that out. The potential feels no long-range field, and nothing keeps a film unpolarised. So a stack's barriers are for the film's middle, between faces whose own can differ by 2 eV. An insulator that is grown on a sheet may meet it quite differently, and its screening of the sheet's gap isn't included.", "A stack has a gap if r²SCAN gives it over 0.3 eV at its one k-point. The others are averaged in, and the mean is unsound if they are the majority.", "By our own rule, a cell is partly crystallised if its cations' strongest Bragg peak is over half a perfect crystal's. Glassy ones have 0.15 to 0.4 of it, and some lie between.", "The hybrid's gaps of these glasses can miss those of real films by about 2 eV either way. Silica's is 9.9 eV against a measured 8.9 (Afanas'ev and Stesmans, 2000).", "The quick quench leaves defects in some films, such as molecules of water, or silicon with under four anions."], "against_photoemission": "This very pair wasn't compared. In the check's SiO₂ on monolayer MoS₂, the insulator's conduction edge over the channel's valence edge is 1.41 eV above one group's measured value. In the check's SiO₂ on multilayer MoS₂, the insulator's conduction edge over the channel's valence edge is 0.97 eV above one group's measured value. This design may miss by another amount.", "this_stack": {"electron_barrier_ev": 2.162, "hole_barrier_ev": 4.653, "r2scan_gap_at_one_k_point_ev": 2.132}, "mean_of_all_stacks": {"electron_barrier_ev": 2.503, "hole_barrier_ev": 4.311, "percent_with_a_gap": 100.0}, "partly_crystallised": false, "strongest_bragg_peak_of_the_cations": 0.223, "closest_pair_across_without_hydrogen": {"atoms": "S–O", "angstrom": 3.11}, "hydrogens_on_no_anion": 0, "oxygens_with_two_or_more_hydrogens": 1, "silicons_with_under_four_anions": 0, "quench_ps": 13.8, "structure_from_learned_potential": {"lattice_angstrom": [[11.0, 0.0, 0.0], [-5.5, 9.526, 0.0], [0.0, 0.0, 27.744]], "sites_fractional": [["Mo", 0.1938, 0.6828, 0.0539], ["S", 0.8589, 0.3485, 0.9979], ["S", 0.8589, 0.3488, 0.1097], ["Mo", 0.3595, 0.0155, 0.0529], ["S", 0.0262, 0.6809, 0.9978], ["S", 0.0269, 0.6831, 0.1094], ["Mo", 0.1935, 0.1828, 0.0527], ["S", 0.8584, 0.8484, 0.9971], ["S", 0.8598, 0.8488, 0.1093], ["Mo", 0.3608, 0.5156, 0.0538], ["S", 0.0252, 0.1821, 0.9973], ["S", 0.026, 0.1819, 0.1088], ["Mo", 0.5256, 0.8482, 0.0541], ["S", 0.1944, 0.5161, 0.9987], ["S", 0.1932, 0.5154, 0.1098], ["Mo", 0.5259, 0.3493, 0.053], ["S", 0.1928, 0.0152, 0.9965], ["S", 0.1932, 0.0163, 0.1082], ["Mo", 0.6925, 0.6819, 0.0535], ["S", 0.3601, 0.3502, 0.9969], ["S", 0.36, 0.3488, 0.109], ["Mo", 0.8582, 0.0144, 0.0533], ["S", 0.5263, 0.6826, 0.9979], ["S", 0.5264, 0.6818, 0.1099], ["Mo", 0.6917, 0.1813, 0.0536], ["S", 0.3603, 0.8486, 0.9977], ["S", 0.3594, 0.8504, 0.1097], ["Mo", 0.8585, 0.5153, 0.0538], ["S", 0.5262, 0.1823, 0.9971], ["S", 0.5247, 0.1825, 0.1091], ["Mo", 0.026, 0.8486, 0.0529], ["S", 0.6931, 0.5162, 0.9973], ["S", 0.6914, 0.5151, 0.1096], ["Mo", 0.0259, 0.3487, 0.0537], ["S", 0.6905, 0.0137, 0.9979], ["S", 0.6926, 0.0155, 0.1099], ["O", 0.6639, 0.1822, 0.754], ["Si", 0.7989, 0.0049, 0.3508], ["O", 0.5101, 0.623, 0.6119], ["O", 0.071, 0.6455, 0.4481], ["O", 0.162, 0.9102, 0.2144], ["Si", 0.5687, 0.8981, 0.4158], ["Si", 0.8303, 0.8686, 0.7909], ["O", 0.3449, 0.1455, 0.5392], ["O", 0.9043, 0.645, 0.2117], ["O", 0.9124, 0.1521, 0.3288], ["O", 0.9687, 0.516, 0.3643], ["Si", 0.2739, 0.259, 0.8219], ["O", 0.3008, 0.752, 0.5023], ["O", 0.3304, 0.2508, 0.3755], ["O", 0.2676, 0.1116, 0.837], ["Si", 0.2363, 0.2031, 0.5367], ["O", 0.8346, 0.1384, 0.6704], ["O", 0.5573, 0.9822, 0.6419], ["Si", 0.5712, 0.7272, 0.7307], ["O", 0.4636, 0.6593, 0.2876], ["O", 0.728, 0.8947, 0.6251], ["O", 0.3694, 0.9573, 0.5805], ["O", 0.3188, 0.184, 0.283], ["Si", 0.6219, 0.7731, 0.5908], ["O", 0.1468, 0.2856, 0.2809], ["O", 0.8837, 0.7962, 0.4856], ["O", 0.8549, 0.6532, 0.564], ["O", 0.4201, 0.8566, 0.315], ["Si", 0.8072, 0.6262, 0.2606], ["O", 0.6596, 0.6187, 0.253], ["O", 0.5897, 0.2514, 0.8349], ["Si", 0.9445, 0.5834, 0.585], ["Si", 0.8582, 0.6408, 0.842], ["Si", 0.6723, 0.3544, 0.6228], ["Zn", 0.9772, 0.4981, 0.2922], ["O", 0.5697, 0.8653, 0.4724], ["O", 0.1728, 0.5275, 0.7878], ["Si", 0.263, 0.9895, 0.8027], ["O", 0.1931, 0.8453, 0.833], ["O", 0.2079, 0.7253, 0.7172], ["O", 0.0823, 0.9744, 0.4304], ["O", 0.1345, 0.1344, 0.6831], ["O", 0.4393, 0.3714, 0.81], ["Si", 0.8055, 0.0908, 0.845], ["Si", 0.465, 0.4879, 0.485], ["O", 0.5278, 0.764, 0.3798], ["O", 0.3666, 0.3824, 0.6622], ["O", 0.0546, 0.3904, 0.9023], ["O", 0.4598, 0.4791, 0.4271], ["O", 0.1556, 0.5042, 0.6855], ["Si", 0.0465, 0.9274, 0.4859], ["O", 0.3433, 0.1401, 0.6351], ["O", 0.3979, 0.4242, 0.2422], ["Si", 0.5939, 0.391, 0.8135], ["O", 0.9417, 0.338, 0.2614], ["O", 0.5918, 0.6164, 0.697], ["Si", 0.4123, 0.1201, 0.5864], ["O", 0.9683, 0.584, 0.8281], ["Si", 0.0506, 0.6656, 0.3913], ["O", 0.1802, 0.9866, 0.7534], ["O", 0.3291, 0.347, 0.5061], ["O", 0.1773, 0.6717, 0.8995], ["Si", 0.978, 0.2222, 0.2762], ["O", 0.1796, 0.2199, 0.7713], ["O", 0.9576, 0.7234, 0.8903], ["O", 0.8305, 0.4255, 0.6006], ["O", 0.6539, 0.2969, 0.6762], ["Si", 0.3549, 0.9008, 0.3599], ["O", 0.6672, 0.757, 0.7773], ["Si", 0.5199, 0.5164, 0.6512], ["O", 0.1979, 0.1786, 0.2024], ["O", 0.8286, 0.9563, 0.8366], ["O", 0.115, 0.0085, 0.3399], ["Si", 0.4813, 0.3946, 0.3826], ["Si", 0.0856, 0.7102, 0.8628], ["O", 0.0516, 0.5998, 0.5417], ["O", 0.1212, 0.6895, 0.2627], ["O", 0.443, 0.932, 0.4094], ["Si", 0.1382, 0.7137, 0.4997], ["Si", 0.2372, 0.6006, 0.7397], ["Si", 0.0425, 0.7735, 0.2397], ["O", 0.0409, 0.6514, 0.6332], ["O", 0.4308, 0.6073, 0.5041], ["O", 0.4045, 0.6581, 0.7373], ["Si", 0.1664, 0.6534, 0.6641], ["O", 0.199, 0.2344, 0.5907], ["Si", 0.4294, 0.8749, 0.6095], ["Si", 0.7257, 0.3363, 0.7298], ["O", 0.608, 0.3681, 0.3942], ["Si", 0.2798, 0.1245, 0.3371], ["O", 0.6647, 0.4217, 0.7601], ["O", 0.6294, 0.54, 0.5019], ["Si", 0.7681, 0.6817, 0.5225], ["O", 0.5141, 0.4826, 0.332], ["O", 0.9376, 0.7801, 0.2811], ["O", 0.9584, 0.7422, 0.3824], ["O", 0.8305, 0.1267, 0.9025], ["O", 0.6356, 0.8852, 0.7101], ["O", 0.7159, 0.0257, 0.3964], ["O", 0.7924, 0.4978, 0.2923], ["O", 0.6849, 0.9128, 0.3087], ["Zn", 0.9551, 0.3147, 0.6953], ["Zn", 0.7682, 0.4527, 0.3601], ["Si", 0.2571, 0.2229, 0.6442], ["O", 0.2011, 0.7675, 0.3672], ["O", 0.5058, 0.8204, 0.5655], ["Si", 0.5249, 0.7939, 0.3217], ["Zn", 0.0762, 0.3636, 0.8242], ["Si", 0.264, 0.2698, 0.2514], ["O", 0.5788, 0.2258, 0.5864], ["O", 0.9302, 0.0988, 0.2348], ["O", 0.6187, 0.4682, 0.6237], ["Si", 0.7009, 0.9902, 0.6652], ["O", 0.091, 0.0742, 0.5141], ["O", 0.6959, 0.5244, 0.8481], ["Si", 0.0034, 0.9074, 0.3798], ["Si", 0.5792, 0.1198, 0.8038], ["O", 0.888, 0.7646, 0.8047], ["Si", 0.4471, 0.7581, 0.5078], ["O", 0.3651, 0.0443, 0.3456], ["O", 0.1361, 0.8584, 0.5072], ["O", 0.6382, 0.0348, 0.8334], ["O", 0.9358, 0.9756, 0.7487], ["O", 0.4168, 0.0168, 0.7895], ["O", 0.8911, 0.4239, 0.7235], ["O", 0.2087, 0.32, 0.8583], ["O", 0.3072, 0.7307, 0.6303], ["O", 0.8994, 0.2166, 0.8097], ["Si", 0.5075, 0.5405, 0.2792], ["Si", 0.1045, 0.0767, 0.7394], ["O", 0.8618, 0.9121, 0.3724], ["O", 0.7046, 0.7732, 0.5446], ["H", 0.1674, 0.0014, 0.2113], ["H", 0.8339, 0.0516, 0.2246], ["H", 0.1005, 0.1535, 0.1972], ["H", 0.2176, 0.7418, 0.2737], ["H", 0.2756, 0.717, 0.8915], ["H", 0.0999, 0.4909, 0.9082], ["H", 0.8942, 0.2256, 0.9087], ["H", 0.1298, 0.3658, 0.9014]]}, "structure_after_r2scan": {"lattice_angstrom": [[11.0, 0.0, 0.0], [-5.5, 9.526, 0.0], [0.0, 0.0, 27.744]], "sites_fractional": [["Mo", 0.2098, 0.6886, 0.0552], ["S", 0.8756, 0.3552, 0.9988], ["S", 0.876, 0.3548, 0.1115], ["Mo", 0.3766, 0.0218, 0.0544], ["S", 0.0429, 0.6877, 0.9991], ["S", 0.0436, 0.6891, 0.1113], ["Mo", 0.2101, 0.1888, 0.0541], ["S", 0.8757, 0.8546, 0.9985], ["S", 0.8768, 0.855, 0.1114], ["Mo", 0.3769, 0.5216, 0.0551], ["S", 0.0418, 0.1883, 0.9984], ["S", 0.0428, 0.1883, 0.1104], ["Mo", 0.543, 0.8548, 0.0553], ["S", 0.2105, 0.5222, 0.9993], ["S", 0.2098, 0.5215, 0.1114], ["Mo", 0.5431, 0.355, 0.0545], ["S", 0.2094, 0.0213, 0.9979], ["S", 0.2104, 0.0226, 0.1099], ["Mo", 0.7098, 0.6883, 0.0551], ["S", 0.3769, 0.3559, 0.998], ["S", 0.3766, 0.3545, 0.1107], ["Mo", 0.8755, 0.0208, 0.0548], ["S", 0.5434, 0.6885, 0.9988], ["S", 0.543, 0.6879, 0.1116], ["Mo", 0.7096, 0.1881, 0.0551], ["S", 0.3765, 0.8542, 0.9987], ["S", 0.3762, 0.8558, 0.1113], ["Mo", 0.8761, 0.5217, 0.0554], ["S", 0.5438, 0.1884, 0.9983], ["S", 0.5424, 0.1882, 0.111], ["Mo", 0.0429, 0.855, 0.0546], ["S", 0.7105, 0.5224, 0.9986], ["S", 0.7083, 0.5206, 0.1113], ["Mo", 0.0425, 0.3554, 0.0549], ["S", 0.7087, 0.0208, 0.9988], ["S", 0.7098, 0.0216, 0.1116], ["O", 0.656, 0.1915, 0.7454], ["Si", 0.7916, 0.0072, 0.3525], ["O", 0.4972, 0.6253, 0.6124], ["O", 0.0628, 0.649, 0.4492], ["O", 0.1524, 0.9168, 0.2174], ["Si", 0.561, 0.9052, 0.4177], ["Si", 0.8312, 0.8516, 0.7874], ["O", 0.3471, 0.149, 0.5402], ["O", 0.894, 0.6506, 0.2131], ["O", 0.906, 0.1522, 0.3296], ["O", 0.9615, 0.5195, 0.3652], ["Si", 0.2699, 0.2348, 0.8208], ["O", 0.2949, 0.7502, 0.5021], ["O", 0.3205, 0.2533, 0.3772], ["O", 0.2655, 0.0873, 0.8334], ["Si", 0.2396, 0.208, 0.5371], ["O", 0.8196, 0.1275, 0.6773], ["O", 0.5429, 0.972, 0.6456], ["Si", 0.5678, 0.7114, 0.7301], ["O", 0.4521, 0.6602, 0.2912], ["O", 0.7193, 0.8938, 0.6265], ["O", 0.3595, 0.9529, 0.5822], ["O", 0.3081, 0.1891, 0.2846], ["Si", 0.6135, 0.7744, 0.5918], ["O", 0.1346, 0.2883, 0.2798], ["O", 0.8835, 0.8047, 0.4877], ["O", 0.8582, 0.6682, 0.5673], ["O", 0.4152, 0.8624, 0.3175], ["Si", 0.7973, 0.6305, 0.262], ["O", 0.6495, 0.6226, 0.255], ["O", 0.5903, 0.2385, 0.8308], ["Si", 0.9419, 0.5893, 0.5865], ["Si", 0.857, 0.6266, 0.8435], ["Si", 0.6638, 0.361, 0.619], ["Zn", 0.9696, 0.5023, 0.2927], ["O", 0.565, 0.8743, 0.4743], ["O", 0.1707, 0.5206, 0.7881], ["Si", 0.2607, 0.9688, 0.7973], ["O", 0.1921, 0.8227, 0.8263], ["O", 0.2113, 0.7207, 0.7187], ["O", 0.0813, 0.9754, 0.4308], ["O", 0.128, 0.1251, 0.6814], ["O", 0.4354, 0.3547, 0.8122], ["Si", 0.8151, 0.0913, 0.8305], ["Si", 0.4684, 0.4943, 0.486], ["O", 0.5181, 0.7681, 0.383], ["O", 0.3593, 0.3802, 0.6627], ["O", 0.0598, 0.386, 0.8981], ["O", 0.4606, 0.4829, 0.4282], ["O", 0.1586, 0.5006, 0.6866], ["Si", 0.0472, 0.9331, 0.4867], ["O", 0.3414, 0.1409, 0.6359], ["O", 0.3879, 0.429, 0.244], ["Si", 0.5935, 0.3829, 0.8153], ["O", 0.9261, 0.3378, 0.2636], ["O", 0.593, 0.6082, 0.6935], ["Si", 0.4087, 0.1171, 0.5876], ["O", 0.9625, 0.5645, 0.8295], ["Si", 0.0424, 0.6688, 0.3924], ["O", 0.1784, 0.9689, 0.7483], ["O", 0.3345, 0.3534, 0.5077], ["O", 0.1806, 0.6632, 0.8979], ["Si", 0.965, 0.2219, 0.2762], ["O", 0.18, 0.2004, 0.7695], ["O", 0.9647, 0.7174, 0.8889], ["O", 0.8198, 0.4306, 0.5964], ["O", 0.651, 0.3368, 0.6754], ["Si", 0.3472, 0.9059, 0.3616], ["O", 0.6674, 0.7391, 0.7758], ["Si", 0.5096, 0.5122, 0.6477], ["O", 0.1984, 0.1814, 0.2029], ["O", 0.8387, 0.9565, 0.829], ["O", 0.1044, 0.0112, 0.3407], ["Si", 0.4741, 0.3944, 0.3835], ["Si", 0.0871, 0.6968, 0.8606], ["O", 0.0485, 0.6065, 0.5431], ["O", 0.11, 0.6932, 0.2639], ["O", 0.4349, 0.9388, 0.4113], ["Si", 0.1342, 0.7173, 0.5005], ["Si", 0.2366, 0.5907, 0.7391], ["Si", 0.032, 0.7786, 0.2411], ["O", 0.0325, 0.6437, 0.6363], ["O", 0.4333, 0.6138, 0.5041], ["O", 0.4023, 0.6383, 0.7386], ["Si", 0.1597, 0.6434, 0.6663], ["O", 0.1978, 0.2352, 0.5907], ["Si", 0.4178, 0.8691, 0.6113], ["Si", 0.7265, 0.3545, 0.7271], ["O", 0.5984, 0.363, 0.3936], ["Si", 0.2692, 0.1278, 0.3383], ["O", 0.6709, 0.4329, 0.7633], ["O", 0.6333, 0.5475, 0.5027], ["Si", 0.7688, 0.6899, 0.5248], ["O", 0.5062, 0.4835, 0.3332], ["O", 0.9268, 0.7837, 0.2829], ["O", 0.9488, 0.744, 0.3835], ["O", 0.8299, 0.1373, 0.8865], ["O", 0.6239, 0.8699, 0.7119], ["O", 0.7075, 0.0314, 0.3971], ["O", 0.7851, 0.5026, 0.2935], ["O", 0.6774, 0.9106, 0.3113], ["Zn", 0.9236, 0.2742, 0.7208], ["Zn", 0.7604, 0.452, 0.3606], ["Si", 0.2523, 0.221, 0.6442], ["O", 0.1933, 0.7726, 0.3686], ["O", 0.4987, 0.8222, 0.5664], ["Si", 0.5168, 0.7963, 0.3246], ["Zn", 0.0911, 0.3572, 0.8241], ["Si", 0.2542, 0.2734, 0.2518], ["O", 0.5763, 0.216, 0.5891], ["O", 0.9134, 0.0992, 0.2351], ["O", 0.594, 0.4613, 0.6123], ["Si", 0.6876, 0.9809, 0.6687], ["O", 0.0948, 0.082, 0.5135], ["O", 0.6946, 0.5106, 0.8524], ["Si", 0.9955, 0.9098, 0.3812], ["Si", 0.578, 0.1148, 0.7948], ["O", 0.8851, 0.7474, 0.8049], ["Si", 0.4431, 0.7616, 0.5087], ["O", 0.3551, 0.0476, 0.3462], ["O", 0.137, 0.8645, 0.5078], ["O", 0.6507, 0.0314, 0.8162], ["O", 0.934, 0.9528, 0.7438], ["O", 0.4165, 0.004, 0.7828], ["O", 0.8911, 0.4261, 0.7215], ["O", 0.1974, 0.2867, 0.8578], ["O", 0.2948, 0.7225, 0.6294], ["O", 0.9178, 0.2158, 0.7926], ["Si", 0.4975, 0.5433, 0.2812], ["Si", 0.1023, 0.0599, 0.7362], ["O", 0.8542, 0.9165, 0.3765], ["O", 0.6987, 0.7761, 0.5461], ["H", 0.1563, 0.0064, 0.2108], ["H", 0.8266, 0.0724, 0.2188], ["H", 0.1253, 0.1835, 0.1839], ["H", 0.2085, 0.7439, 0.2724], ["H", 0.2805, 0.7131, 0.8924], ["H", 0.1067, 0.4864, 0.9055], ["H", 0.8988, 0.2314, 0.8964], ["H", 0.1265, 0.3541, 0.905]]}, "definitions": "The barrier for holes is the channel's valence edge less the insulator's, and that for electrons is the insulator's conduction edge less the channel's. By our own rule, the glass's valence edge passes over one filled level for every 20 anions, which in oxides usually puts it 0.2 to 0.7 eV under the highest, and with nitrogen can put it further. Its conduction edge passes over up to as many empty levels that are spread over fewer than ten atoms.", "run_times": ["r²SCAN and HSE06 on the channel in our DFT code, 2 runs (3 to 12 atoms): 8 to 30 s each on 16 vCPUs (AMD EPYC, Intel Xeon).", "melt, quench and vibrations of the glass with PET-MAD, 6 runs (116 atoms): 1,247 to 2,965 s each on 4 vCPUs (AMD EPYC, Intel Xeon).", "r²SCAN relaxation of the glass in our DFT code, 6 runs (116 atoms): 167 to 259 s each on 16 vCPUs (AMD EPYC, Intel Xeon).", "levels of the glass in our DFT code, once with HSE06 and twice with dielectric-dependent PBE0, 6 runs (116 atoms): 216 to 389 s each on 16 vCPUs (AMD EPYC, Intel Xeon).", "melt and quench of the film with PET-MAD, 16 runs (140 atoms): 1,826 to 2,728 s each on 4 vCPUs (AMD EPYC).", "relaxation of the sheet on the film with PET-MAD and D3, 16 runs (176 atoms): 410 to 1,169 s each on 4 vCPUs (AMD EPYC).", "r²SCAN+rVV10 relaxation of the stack in our DFT code, 16 runs (176 atoms): 52 to 173 s each on 16 vCPUs (AMD EPYC, Intel Xeon)."]}